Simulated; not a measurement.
{"formula": "CrCo2ZnN", "space_group": "P4/mmm", "property": "magnetic ground state among collinear orders", "method": {"name": "r²SCAN", "program": "dft", "known_error": "On metals of V to Ni other than oxides and halides in our tests, it told rightly whether a magnet has a net moment or is an antiferromagnet in 82 of 96, made strong magnets' net moments 14% too large on average, and gave moments to 13 of 22 that have no magnetic order. Its competing phases and elements may have used any of our builds. Put on one zero, their energies agreed within 0.13 meV per atom in nine of ten, but about one magnetic run in fifty ended in another state."}, "notes": ["The moments are spins alone, and a site's is that within a sphere whose radius is about 0.4 of its atom's shortest bond.", "The polarisation is averaged over about 0.1 eV.", "Moments that are too large can reverse the polarisation's sign, as they do in iron.", "In our tests r²SCAN made most magnetic metals' net moments too large, a few by over half. A weak moment can be several times too large, and even a large one may not be real.", "r²SCAN puts the magnetic metals Cr, Fe and Co too low in energy beside many of their compounds, so this crystal's energy above the hull may be too high."], "caution": "Some of these results are doubtful; see the notes after them.", "values": {"magnetic_order": "ferromagnetic", "kind_of_order_is_decided_in_this_method": true, "net_moment_μB_per_formula_unit": 4.04, "magnetisation_T": 0.88, "site_moments_μB": {"Cr": 1.85, "Co": 0.97, "Zn": -0.06, "N": -0.1}, "spin_polarisation_at_fermi_level_percent": 29, "list_of_orders": [{"order": "parallel spins", "energy_meV_per_magnetic_atom": 0}, {"order": "spins opposed in half of the Co–Co pairs at 2.66 Å, half of the Co–Cr pairs at 2.67 Å, all of the bridged Co–Co pairs at 3.76 Å and all of the Cr–Cr pairs at 3.78 Å", "energy_meV_per_magnetic_atom": 37}, {"order": "Co opposed to Cr (spins opposed in none of the Co–Co pairs at 2.66 Å, all of the Co–Cr pairs at 2.67 Å, none of the bridged Co–Co pairs at 3.76 Å and none of the Cr–Cr pairs at 3.78 Å)", "energy_meV_per_magnetic_atom": 46}]}, "structure": {"cell": {"a": 3.758, "c": 3.78}, "sites": [["Cr", "1a", 0, 0, 0], ["Co", "2e", 0, 0.5, 0.5], ["Zn", "1c", 0.5, 0.5, 0], ["N", "1b", 0, 0, 0.5]], "relaxed_in": "r²SCAN", "starting_structure": "a calculated one from the Alexandria database"}, "ground_state": {"method": "r²SCAN", "program": "dft", "energy_above_hull_meV_per_atom": 258}, "notes_on_the_results": {"notes": ["By their coarse meshes of k-points, the list's energies can be several meV off.", "The pairs that N bridges at over 140° are Co–N–Co at 3.76 Å (180°); and Cr–N–Cr at 3.78 Å (180°).", "This is the lowest state found from 16 collinear starts. The list's distances and energies, per Cr or Co atom, are from rougher runs with fewer k-points, on the structure relaxed from parallel spins. With the two compared states relaxed and with the full k-points, the best other state lies 28 meV per Cr or Co atom higher. The list leaves out further states, from +51 up."]}}